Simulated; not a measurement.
{"material": "amorphous La₅₃Hf₄₇ oxide", "family": "amorphous high-κ oxides", "design": {"base": "Hf", "second": "La", "second_percent": 53, "third": null, "third_percent": 0, "fourth": null, "fourth_percent": 0, "nitrogen": 0}, "nominal_atomic_percent": {"Hf": 17.18, "La": 19.38, "O": 63.44}, "method": "The learned potential PET-MAD-S 1.6 cooled 6 melts of about 101 atoms (starting temperature 4200 to 4500 K) at 92 to 99 K/ps, with its pressure corrected to DFT's, to 45% of their starting temperature, and then to 300 K in a few ps. r²SCAN+rVV10 then relaxed each glass's atoms and volume at 0 K. Springs kept the hot anions from pairing. So fast a quench leaves more disorder than a real glass has, and the composition may really crystallise or unmix. VASP then calculated the cells in r²SCAN+rVV10 at one k-point, without spin. A cell counts as relaxed if no force is over 0.15 eV/Å. A learned potential proposes how the ions follow a strain or a field, and directions in which it slides are pinned. That can leave one cell's modulus a fifth too high. The moduli are Voigt's averages, an upper bound. Neighbours are counted within 1.32 times the cation's usual distance to its three nearest anions, and their means are over the cations. The mean bond length averages each kind of bond's median. The formation energy is from the elements' crystals and molecules, whose runs had their own cutoff and k-meshes, with no correction. The electrons' responses are plain r²SCAN's. The spectrum is of independent electrons on a finer mesh, with the empty bands raised by HSE06's shift. Tauc's line is fitted where α is 30,000 to 200,000 per cm, and no gap is given where it ends well below the cells' lowest transitions. The index is at 633 nm, from ε∞ in a finite field, with that spectrum's dispersion.", "check_against_measurements": {"summary": "Against measurements on dense films and bulk glasses of oxides and oxynitrides, this method's mean error, and its root-mean-square error in a change, were: density 1% low and 5% (45 cases); Young's modulus 18% low and 21% (29 cases); index 1% high and 3% (34 cases); dielectric constant κ 3% low and 37% (76 cases); Tauc gap 13% low and 23% (31 cases, and 1 with no value). Over amorphous materials of all sorts, they were 1% high and 2% for 50 bond lengths, and 1% high and 13% for 53 coordination numbers. No formation energy or thermal conductivity was compared.", "properties": {"density": {"bar": "met", "least_change_taken_as_resolved": "12%"}, "Young's modulus": {"bar": "missed, with an error in a change of 21% (23% among films), against a bar of 11% and 64% for predicting no change", "least_change_taken_as_resolved": "26%"}, "refractive index": {"bar": "missed, with an error in a change of 4.1% among films, against a bar of 3.5% and 19% for predicting no change", "least_change_taken_as_resolved": "7%"}, "dielectric constant κ": {"bar": "missed, with an error in a change of 37% (45% among films), against a bar of 15% and 90% for predicting no change", "least_change_taken_as_resolved": "57%"}, "Tauc gap": {"bar": "missed, with an error in a change of 23%, against a bar of 9% and 39% for predicting no change", "least_change_taken_as_resolved": "26%"}, "mean bond length": {"bar": "missed, with an error in a change of 2.7% among films, against a bar of 2% and 22% for predicting no change", "least_change_taken_as_resolved": "4%"}, "mean coordination number": {"bar": "missed, with an error in a change of 13% (15% among films), against a bar of 10% and 69% for predicting no change", "least_change_taken_as_resolved": "17%"}}}, "known_limit": "In the comparison with measurements, five of nine films with much La or Zr had a calculated κ of 1.6 to 1.8 times the measured one, though two of LaLuO₃ had a third too little. So a rise in κ that comes from adding either may not be real.", "density_g_per_cm3": {"mean": 7.44, "standard_error": 0.08, "cells": 6}, "youngs_modulus_gpa": {"mean": 98.545, "standard_error": 5.478, "cells": 6}, "refractive_index": {"mean": 2.031, "standard_error": 0.008, "cells": 4}, "static_dielectric_constant": {"mean": 20.699, "standard_error": 1.493, "cells": 4}, "tauc_gap_ev": {"mean": 5.398, "standard_error": 0.023, "cells": 4}, "mean_coordination": {"mean": 6.459, "standard_error": 0.062, "cells": 6}, "mean_bond_length_angstrom": {"mean": 2.314, "standard_error": 0.007, "cells": 6}, "formation_energy_ev_per_atom": {"mean": -3.749, "standard_error": 0.006, "cells": 6}, "reuss_lower_bound_on_youngs_modulus_gpa": 86.339, "neighbours": {"Hf": {"O": {"number": 5.846, "median_distance_angstrom": 2.078}}, "La": {"O": {"number": 7.0, "median_distance_angstrom": 2.488}}, "O": {"Hf": {"number": 1.579, "median_distance_angstrom": 2.078}, "La": {"number": 2.145, "median_distance_angstrom": 2.488}}}, "spectrum": {"note": "Near and below the gap it includes the defect states that so fast a quench leaves.", "photon_energy_ev": [4.4, 4.9, 5.4, 5.9, 6.4, 6.9, 7.4, 7.9, 8.4], "epsilon_2": [0.0, 0.0, 0.038, 0.382, 1.385, 3.143, 4.477, 4.71, 4.7]}, "notes_on_the_results": {"remarks": ["HSE06's highest filled and lowest empty levels at Γ, which may be a defect's, lie 5.01, 4.99, 5.09, 5.37 eV apart in the cells. It puts the six levels on each side of the gap 1.12 eV further apart, on average, than r²SCAN does.", "Tauc's line is fitted to the cells' mean r²SCAN spectrum of independent electrons, raised by that much, where α is 30,000 to 200,000 cm⁻¹. α first reaches 10,000 cm⁻¹ at 5.55 eV and 100,000 cm⁻¹ at 6.20 eV.", "The cells' own indices are 2.024, 2.012, 2.041, 2.050, and those cells' mean density is 7.337 g/cm³."]}, "run_times": ["melt and quench on the learned potential PET-MAD-S 1.6 (with VASP's single points, to correct its pressure), 6 runs (96 to 104 atoms): 5,594 to 16,414 s each on 4 vCPUs (AMD EPYC, Intel Xeon).", "r²SCAN+rVV10 relaxation in VASP, 6 runs (96 to 104 atoms): 722 to 2,689 s each on 16 vCPUs (AMD EPYC).", "r²SCAN response to a field in VASP, 4 runs (101 to 104 atoms): 2,859 to 4,791 s each on 16 vCPUs (AMD EPYC, Intel Xeon).", "r²SCAN response to a field in VASP (again, by damped steps, as the Born charges had missed their sum rule) (101 atoms): 3,139 s on 16 vCPUs (AMD EPYC).", "r²SCAN+rVV10 force constants in VASP, 4 runs (101 to 104 atoms): 1,064 to 2,738 s each on 16 vCPUs (AMD EPYC, Intel Xeon).", "r²SCAN+rVV10 elastic constants in VASP, 6 runs (96 to 104 atoms): 2,030 to 4,405 s each on 16 vCPUs (AMD EPYC, Intel Xeon).", "HSE06 levels in VASP, 4 runs (101 to 104 atoms): 314 to 857 s each on 16 vCPUs (AMD EPYC).", "r²SCAN optical spectrum in VASP, 4 runs (101 to 104 atoms): 1,034 to 2,179 s each on 16 vCPUs (AMD EPYC)."]}